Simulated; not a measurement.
{"formula": "Cu2AuSiSe4", "space_group": "I-42m", "property": "electric field gradients and quadrupole couplings", "method": {"name": "r²SCAN", "program": "dft", "known_error": "These runs use's own PAW data, which differ from the ground state's."}, "notes": ["The gradients are for atoms at rest. Vzz is the tensor's principal value of largest size. A coupling is the size of eQVzz/h, for the isotope's tabulated quadrupole moment Q (Stone, IAEA, INDC(NDS)-0833, 2021).", "Spin–orbit coupling is left out, which can move the gradients at and beside Au. In our tests it moved some heavy elements' by next to nothing, and Bi's in Bi₂Se₃ by over half."], "caution": "Some of these results are doubtful; see the notes after them.", "values": {"sites": {"Cu": {"Vzz_1e21_V_per_m2": -0.73, "asymmetry": 0.0, "isotope": "63Cu", "quadrupole_coupling_size_MHz": 3.89, "highest_NQR_line_MHz": 1.94}, "Au": {"Vzz_1e21_V_per_m2": 10.1, "asymmetry": 0.0, "Vzz_axis": "along c", "isotope": "197Au", "quadrupole_coupling_size_MHz": 134, "highest_NQR_line_MHz": 66.8}, "Si": {"Vzz_1e21_V_per_m2": -0.3, "asymmetry": 0.0}, "Se": {"Vzz_1e21_V_per_m2": 21.0, "asymmetry": 0.51}}}, "structure": {"cell": {"a": 5.702, "c": 10.682}, "sites": [["Cu", "4d", 0, 0.5, 0.25], ["Au", "2a", 0, 0, 0], ["Si", "2b", 0, 0, 0.5], ["Se", "8i", 0.2287, 0.2287, 0.3709]], "relaxed_in": "r²SCAN", "starting_structure": "a calculated one from the Alexandria database"}, "ground_state": {"method": "r²SCAN", "program": "dft", "energy_above_hull_meV_per_atom": 57, "magnetic_order": "none"}, "notes_on_the_results": {"notes": ["By Löwdin's projections in the DFT code, Au's d orbitals hold 9.74 electrons, and dxy + dx²−y² − (dxz + dyz)/2 − dz² is −0.05, with z along the axis of Vzz. These counts move charge from anions to cations, so they compare only between sites with like neighbours, and to about 0.03 electron. A positive imbalance makes Vzz more positive, but uneven p orbitals, which aren't counted, often outweigh it.", "The gradient at Au is less sure than the known error says. Those of linear gold(I) were 11 to 38% too small, and those of square-planar gold(III) up to 1.9 mm/s off, most of all where the measured one is near zero.", "At Cu, Si and Se, a coarser mesh of k-points may change the gradient by up to a quarter, or by 0.04 × 10²¹ V/m² where it is small."]}, "run_times": {"this_property": ["r²SCAN single point with electric field gradients (8 atoms, 2,304 k-points): 67 s on 4 vCPUs (Intel Xeon).", "r²SCAN single point with electric field gradients on a coarser k-mesh as a check (8 atoms, 1,024 k-points): 90 s on 4 vCPUs (Intel Xeon).", "r²SCAN single point (8 atoms, 600 k-points): 37 s on 4 vCPUs (AMD EPYC).", "Together these used 13 vCPU-minutes."]}}